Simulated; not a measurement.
{"formula": "Ca3GeN", "space_group": "Pm-3m", "property": "phonon-limited electrical resistivity", "method": {"name": "An attempt at harmonic phonons and their coupling to each spin's electrons by linear response in PBEsol, without spin–orbit coupling", "program": "dft", "known_error": "It leaves out magnons and disorder of the spins, and in our tests it gave 0.24 to 0.79 times the measured resistivities of seven magnets that are ordered at 300 K, and Fe's current a polarisation of 21%, against 77% measured in a film (arXiv:2412.20531)."}, "notes": ["It's in PBEsol since the DFT code's linear response in r²SCAN doesn't take magnets."], "caution": "The crystal's structure or ground state is in some doubt; see the notes after the results.", "values": {"resistivity_300K_microohm_cm": null}, "structure": {"cell": {"a": 4.792}, "sites": [["Ca", "3c", 0, 0.5, 0.5], ["Ge", "1a", 0, 0, 0], ["N", "1b", 0.5, 0.5, 0.5]], "relaxed_in": "r²SCAN", "starting_structure": "a measured one from the Crystallography Open Database"}, "ground_state": {"method": "r²SCAN", "program": "dft", "energy_above_hull_meV_per_atom": 0, "magnetic_order": "ferromagnetic", "kind_of_order_is_decided_in_this_method": false}, "notes_on_the_results": {"notes": ["No value is given. PBEsol loses its moments, so the response would be of another state than the ground state's. Either state may be the real one.", "The remaining notes are on the crystal's structure and ground state.", "The magnetic order is undecided, since the lowest states are too close to rank with confidence. DFT often gives a metal weak moments that the real one lacks, so this one's may not be real."]}, "run_times": {"this_property": ["PBEsol single point, 3 runs (5 atoms): from 6 s (864 k-points) to 8 s (864 k-points, spin-polarised) on 4 vCPUs (AMD EPYC), summing to 21 s.", "PBEsol relaxation (5 atoms, 500 k-points, spin-polarised, 4 steps): 12 s on 4 vCPUs (AMD EPYC).", "Together these used 2.2 vCPU-minutes."]}}